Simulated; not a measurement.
{"series": "Ions by the loss of X from SiMe2X, in the gas", "what_changes": "the ligand X", "about": "These values are gathered from the members' own records, and the series may have further members that aren't given here. A pair of members is compared in the methods that have both. The methods disagree on it if two put it in opposite orders, each by more than any stated margin, and it's otherwise too close to tell if one is within that margin. Signs are counted likewise. A percentage is null where the mean size is within the margin. Agreement between methods doesn't show that they're right.", "quantities": [{"quantity": "the threshold at 0 K of dissociative attachment, with the electron on what is lost, in eV", "methods_and_checks": ["A threshold is the least energy that an electron has to bring for the parts at rest, with no barrier or resonance calculated, and a negative one means that the step gives out energy. Single points in PySCF, in a triple-zeta basis with diffuse functions (quadruple zeta for CCSD(T)), on ωB97X-D3(BJ) structures, with a shared spin–orbit shift and, unless the value is vertical, zero-point energy. A member may never have been made. Each ion has the lowest form that any start reached. Other isomers weren't searched for, and may lie lower. Thresholds of attachment aren't checked against measurements."], "members": [{"member": "e⁻ + SiCpMe2 → SiMe2 + Cp⁻ (X = Cp)", "ωB97M-V": 0.07, "PBE0-D3(BJ)": 0.43, "r²SCAN-D4": 0.48, "B2GP-PLYP-D3(BJ)": 0.26, "CCSD(T)": 0.21}, {"member": "e⁻ + SiHMe2 → SiMe2 + H⁻ (X = H)", "ωB97M-V": 1.91, "PBE0-D3(BJ)": 2.31, "r²SCAN-D4": 2.37, "B2GP-PLYP-D3(BJ)": 2.3, "CCSD(T)": 2.06}, {"member": "e⁻ + SiMe3 → SiMe2 + CH3⁻ (X = Me)", "ωB97M-V": 2.52, "PBE0-D3(BJ)": 2.91, "r²SCAN-D4": 2.93, "B2GP-PLYP-D3(BJ)": 2.73, "CCSD(T)": 2.59}, {"member": "e⁻ + SiMe2Et → SiMe2 + C2H5⁻ (X = Et)", "ωB97M-V": 2.63, "PBE0-D3(BJ)": 3.01, "r²SCAN-D4": 3.03, "B2GP-PLYP-D3(BJ)": 2.86, "CCSD(T)": 2.71}, {"member": "e⁻ + SiMe2(nPr) → SiMe2 + nPr⁻ (X = nPr, propyl)", "ωB97M-V": 2.47, "PBE0-D3(BJ)": 2.83, "r²SCAN-D4": 2.82, "B2GP-PLYP-D3(BJ)": 2.67, "CCSD(T)": 2.53}, {"member": "e⁻ + SiMe2(iPr) → SiMe2 + iPr⁻ (X = iPr, isopropyl)", "ωB97M-V": 2.52, "PBE0-D3(BJ)": 2.85, "r²SCAN-D4": 2.83, "B2GP-PLYP-D3(BJ)": 2.72, "CCSD(T)": 2.59}, {"member": "e⁻ + SiMe2(nBu) → SiMe2 + nBu⁻ (X = nBu, butyl)", "ωB97M-V": 2.45, "PBE0-D3(BJ)": 2.83, "r²SCAN-D4": 2.82, "B2GP-PLYP-D3(BJ)": 2.67, "CCSD(T)": 2.52}, {"member": "e⁻ + SiMe2(iBu) → SiMe2 + iBu⁻ (X = iBu, isobutyl)", "ωB97M-V": 2.39, "PBE0-D3(BJ)": 2.76, "r²SCAN-D4": 2.75, "B2GP-PLYP-D3(BJ)": 2.6, "CCSD(T)": 2.45}, {"member": "e⁻ + SiMe2(tBu) → SiMe2 + tBu⁻ (X = tBu, tert-butyl)", "ωB97M-V": 2.29, "PBE0-D3(BJ)": 2.57, "r²SCAN-D4": 2.53, "B2GP-PLYP-D3(BJ)": 2.45, "CCSD(T)": 2.33}, {"member": "e⁻ + SiMe2(CF3) → SiMe2 + CF3⁻ (X = CF3, trifluoromethyl)", "ωB97M-V": 0.8, "PBE0-D3(BJ)": 1.25, "r²SCAN-D4": 1.31, "B2GP-PLYP-D3(BJ)": 1.04, "CCSD(T)": 0.92}, {"member": "e⁻ + SiMe2(vinyl) → SiMe2 + C2H3⁻ (X = vinyl, vinyl)", "ωB97M-V": 2.29, "PBE0-D3(BJ)": 2.74, "r²SCAN-D4": 2.79, "B2GP-PLYP-D3(BJ)": 2.56, "CCSD(T)": 2.41}, {"member": "e⁻ + SiMe2Ph → SiMe2 + Ph⁻ (X = Ph)", "ωB97M-V": 1.95, "PBE0-D3(BJ)": 2.4, "r²SCAN-D4": 2.44, "B2GP-PLYP-D3(BJ)": 2.22, "CCSD(T)": 2.08}, {"member": "e⁻ + SiMe2(SiH3) → SiMe2 + SiH3⁻ (X = SiH3, silyl)", "ωB97M-V": 0.71, "PBE0-D3(BJ)": 1.14, "r²SCAN-D4": 1.19, "B2GP-PLYP-D3(BJ)": 1.07, "CCSD(T)": 0.86}, {"member": "e⁻ + SiMe2(SiMe3) → SiMe2 + SiMe3⁻ (X = SiMe3, trimethylsilyl)", "ωB97M-V": 1.34, "PBE0-D3(BJ)": 1.81, "r²SCAN-D4": 1.83, "B2GP-PLYP-D3(BJ)": 1.64, "CCSD(T)": 1.44}, {"member": "e⁻ + SiMe2F → SiMe2 + F⁻ (X = F)", "ωB97M-V": 2.04, "PBE0-D3(BJ)": 2.32, "r²SCAN-D4": 2.49, "B2GP-PLYP-D3(BJ)": 2.2, "CCSD(T)": 2.14}, {"member": "e⁻ + SiMe2Cl → SiMe2 + Cl⁻ (X = Cl)", "ωB97M-V": 0.11, "PBE0-D3(BJ)": 0.45, "r²SCAN-D4": 0.54, "B2GP-PLYP-D3(BJ)": 0.31, "CCSD(T)": 0.2}, {"member": "e⁻ + SiMe2Br → SiMe2 + Br⁻ (X = Br)", "ωB97M-V": -0.3, "PBE0-D3(BJ)": 0.05, "r²SCAN-D4": 0.13, "B2GP-PLYP-D3(BJ)": -0.09, "CCSD(T)": -0.24}, {"member": "e⁻ + SiMe2I → SiMe2 + I⁻ (X = I)", "ωB97M-V": -0.77, "PBE0-D3(BJ)": -0.37, "r²SCAN-D4": -0.33, "B2GP-PLYP-D3(BJ)": -0.49, "CCSD(T)": -0.69}, {"member": "e⁻ + SiMe2(NCO) → SiMe2 + NCO⁻ (X = NCO, isocyanato)", "ωB97M-V": 0.46, "PBE0-D3(BJ)": 0.84, "r²SCAN-D4": 0.95, "B2GP-PLYP-D3(BJ)": 0.66, "CCSD(T)": 0.47}, {"member": "e⁻ + SiMe2(NH2) → SiMe2 + NH2⁻ (X = NH2, amido)", "ωB97M-V": 2.66, "PBE0-D3(BJ)": 3.0, "r²SCAN-D4": 3.05, "B2GP-PLYP-D3(BJ)": 2.83, "CCSD(T)": 2.67}, {"member": "e⁻ + SiMe2(NHMe) → SiMe2 + NHMe⁻ (X = NHMe, methylamido)", "ωB97M-V": 2.64, "PBE0-D3(BJ)": 2.96, "r²SCAN-D4": 3.01, "B2GP-PLYP-D3(BJ)": 2.85, "CCSD(T)": 2.71}, {"member": "e⁻ + SiMe2(NHtBu) → SiMe2 + NHtBu⁻ (X = NHtBu, tert-butylamido)", "ωB97M-V": 2.32, "PBE0-D3(BJ)": 2.65, "r²SCAN-D4": 2.65, "B2GP-PLYP-D3(BJ)": 2.51, "CCSD(T)": 2.36}, {"member": "e⁻ + SiMe2(NMe2) → SiMe2 + NMe2⁻ (X = NMe2, dimethylamido)", "ωB97M-V": 2.3, "PBE0-D3(BJ)": 2.57, "r²SCAN-D4": 2.58, "B2GP-PLYP-D3(BJ)": 2.5, "CCSD(T)": 2.4}, {"member": "e⁻ + SiMe2(NEtMe) → SiMe2 + NEtMe⁻ (X = NEtMe, ethylmethylamido)", "ωB97M-V": 2.17, "PBE0-D3(BJ)": 2.45, "r²SCAN-D4": 2.44, "B2GP-PLYP-D3(BJ)": 2.37, "CCSD(T)": 2.27}, {"member": "e⁻ + SiMe2(NEt2) → SiMe2 + NEt2⁻ (X = NEt2, diethylamido)", "ωB97M-V": 2.07, "PBE0-D3(BJ)": 2.35, "r²SCAN-D4": 2.33, "B2GP-PLYP-D3(BJ)": 2.27, "CCSD(T)": 2.16}, {"member": "e⁻ + SiMe2(NiPr2) → SiMe2 + NiPr2⁻ (X = NiPr2, diisopropylamido)", "ωB97M-V": 1.93, "PBE0-D3(BJ)": 2.22, "r²SCAN-D4": 2.18, "B2GP-PLYP-D3(BJ)": 2.11}, {"member": "e⁻ + SiMe2(NC4H8) → SiMe2 + NC4H8⁻ (X = NC4H8, pyrrolidino)", "ωB97M-V": 2.25, "PBE0-D3(BJ)": 2.52, "r²SCAN-D4": 2.49, "B2GP-PLYP-D3(BJ)": 2.42, "CCSD(T)": 2.28}, {"member": "e⁻ + SiMe2(NHSiMe3) → SiMe2 + NHSiMe3⁻ (X = NHSiMe3, trimethylsilylamido)", "ωB97M-V": 1.81, "PBE0-D3(BJ)": 2.17, "r²SCAN-D4": 2.18, "B2GP-PLYP-D3(BJ)": 2.03, "CCSD(T)": 1.84}, {"member": "e⁻ + SiMe2(OH) → SiMe2 + OH⁻ (X = OH, hydroxo)", "ωB97M-V": 2.47, "PBE0-D3(BJ)": 2.78, "r²SCAN-D4": 2.89, "B2GP-PLYP-D3(BJ)": 2.61, "CCSD(T)": 2.51}, {"member": "e⁻ + SiMe2(OMe) → SiMe2 + OCH3⁻ (X = OMe, methoxo)", "ωB97M-V": 2.13, "PBE0-D3(BJ)": 2.37, "r²SCAN-D4": 2.46, "B2GP-PLYP-D3(BJ)": 2.33, "CCSD(T)": 2.23}, {"member": "e⁻ + SiMe2(OEt) → SiMe2 + OEt⁻ (X = OEt, ethoxo)", "ωB97M-V": 2.02, "PBE0-D3(BJ)": 2.26, "r²SCAN-D4": 2.33, "B2GP-PLYP-D3(BJ)": 2.22, "CCSD(T)": 2.12}, {"member": "e⁻ + SiMe2(OiPr) → SiMe2 + OiPr⁻ (X = OiPr, isopropoxo)", "ωB97M-V": 1.95, "PBE0-D3(BJ)": 2.2, "r²SCAN-D4": 2.26, "B2GP-PLYP-D3(BJ)": 2.14, "CCSD(T)": 2.04}, {"member": "e⁻ + SiMe2(OtBu) → SiMe2 + OtBu⁻ (X = OtBu, tert-butoxo)", "ωB97M-V": 1.89, "PBE0-D3(BJ)": 2.16, "r²SCAN-D4": 2.21, "B2GP-PLYP-D3(BJ)": 2.08, "CCSD(T)": 1.96}, {"member": "e⁻ + SiMe2(OSiH3) → SiMe2 + SiH3O⁻ (X = OSiH3, siloxo)", "ωB97M-V": 1.22, "PBE0-D3(BJ)": 1.51, "r²SCAN-D4": 1.58, "B2GP-PLYP-D3(BJ)": 1.47, "CCSD(T)": 1.32}, {"member": "e⁻ + SiMe2(OSiMe3) → SiMe2 + OSiMe3⁻ (X = OSiMe3, trimethylsiloxo)", "ωB97M-V": 1.52, "PBE0-D3(BJ)": 1.84, "r²SCAN-D4": 1.9, "B2GP-PLYP-D3(BJ)": 1.73, "CCSD(T)": 1.56}, {"member": "e⁻ + SiMe2(SH) → SiMe2 + SH⁻ (X = SH, sulfanyl)", "ωB97M-V": 0.48, "PBE0-D3(BJ)": 0.87, "r²SCAN-D4": 0.93, "B2GP-PLYP-D3(BJ)": 0.72, "CCSD(T)": 0.56}, {"member": "e⁻ + SiMe2(SMe) → SiMe2 + SMe⁻ (X = SMe, methanethiolato)", "ωB97M-V": 0.76, "PBE0-D3(BJ)": 1.18, "r²SCAN-D4": 1.23, "B2GP-PLYP-D3(BJ)": 1.01, "CCSD(T)": 0.86}], "agreement": {"margin": 0.05, "all methods": {"on_each_member's_sign": {"agree": 36, "disagree": 1}, "on_each_pair's_order": {"agree": 597, "disagree": 10, "too_close_to_tell": 59}}, "PBE0-D3(BJ) against ωB97M-V": {"on_each_member's_sign": {"agree": 36, "disagree": 0, "too_close_to_tell": 1}, "on_each_pair's_order": {"agree": 609, "disagree": 2, "too_close_to_tell": 55}, "mean_difference": 0.344, "mean_absolute_difference_as_percent_of_the_mean_size": 19.7, "mean_absolute_difference_in_changes_between_members_as_percent_of_their_mean_size": 7.6}, "r²SCAN-D4 against ωB97M-V": {"on_each_member's_sign": {"agree": 36, "disagree": 1}, "on_each_pair's_order": {"agree": 608, "disagree": 2, "too_close_to_tell": 56}, "mean_difference": 0.382, "mean_absolute_difference_as_percent_of_the_mean_size": 21.9, "mean_absolute_difference_in_changes_between_members_as_percent_of_their_mean_size": 9.5}, "B2GP-PLYP-D3(BJ) against ωB97M-V": {"on_each_member's_sign": {"agree": 37, "disagree": 0}, "on_each_pair's_order": {"agree": 616, "disagree": 2, "too_close_to_tell": 48}, "mean_difference": 0.219, "mean_absolute_difference_as_percent_of_the_mean_size": 12.6, "mean_absolute_difference_in_changes_between_members_as_percent_of_their_mean_size": 5.3}, "CCSD(T) against ωB97M-V": {"on_each_member's_sign": {"agree": 36, "disagree": 0}, "on_each_pair's_order": {"agree": 593, "disagree": 0, "too_close_to_tell": 37}, "mean_difference": 0.0803, "mean_absolute_difference_as_percent_of_the_mean_size": 4.6, "mean_absolute_difference_in_changes_between_members_as_percent_of_their_mean_size": 4.1}}}, {"quantity": "the threshold at 0 K of dissociative ionisation, in eV", "methods_and_checks": ["A threshold is the least energy that an electron has to bring for the parts at rest, with no barrier or resonance calculated, and a negative one means that the step gives out energy. Single points in PySCF, in a triple-zeta basis with diffuse functions (quadruple zeta for CCSD(T)), on ωB97X-D3(BJ) structures, with a shared spin–orbit shift and, unless the value is vertical, zero-point energy. A member may never have been made. Each ion has the lowest form that any start reached. Other isomers weren't searched for, and may lie lower. The check that follows covers only the members that are marked as within it. On 16 measured thresholds of dissociative ionisation (of halomethanes, three hydrides and three carbonyls), ωB97M-V is off by a mean of 0.25 eV (2.1%), which passes the limit of 3% that was set beforehand, as do its trends."], "members": [{"member": "e⁻ + SiCpMe2 → SiMe2⁺ + Cp + 2 e⁻ (X = Cp)", "ωB97M-V": 9.6, "PBE0-D3(BJ)": 9.72, "r²SCAN-D4": 9.65, "B2GP-PLYP-D3(BJ)": 9.74, "CCSD(T)": 9.87}, {"member": "e⁻ + SiHMe2 → SiMe2⁺ + H + 2 e⁻ (X = H)", "ωB97M-V": 10.42, "PBE0-D3(BJ)": 10.45, "r²SCAN-D4": 10.52, "B2GP-PLYP-D3(BJ)": 10.45, "CCSD(T)": 10.63}, {"member": "e⁻ + SiMe3 → SiMe2⁺ + CH3 + 2 e⁻ (X = Me)", "ωB97M-V": 10.32, "PBE0-D3(BJ)": 10.4, "r²SCAN-D4": 10.28, "B2GP-PLYP-D3(BJ)": 10.32, "CCSD(T)": 10.49}, {"member": "e⁻ + SiMe2Et → SiMe2⁺ + C2H5 + 2 e⁻ (X = Et)", "ωB97M-V": 10.13, "PBE0-D3(BJ)": 10.19, "r²SCAN-D4": 10.07, "B2GP-PLYP-D3(BJ)": 10.15, "CCSD(T)": 10.34}, {"member": "e⁻ + SiMe2(nPr) → SiMe2⁺ + nPr + 2 e⁻ (X = nPr, propyl)", "ωB97M-V": 10.14, "PBE0-D3(BJ)": 10.21, "r²SCAN-D4": 10.09, "B2GP-PLYP-D3(BJ)": 10.17, "CCSD(T)": 10.36}, {"member": "e⁻ + SiMe2(iPr) → SiMe2⁺ + iPr + 2 e⁻ (X = iPr, isopropyl)", "ωB97M-V": 9.97, "PBE0-D3(BJ)": 10.01, "r²SCAN-D4": 9.89, "B2GP-PLYP-D3(BJ)": 10.01, "CCSD(T)": 10.21}, {"member": "e⁻ + SiMe2(nBu) → SiMe2⁺ + nBu + 2 e⁻ (X = nBu, butyl)", "ωB97M-V": 10.17, "PBE0-D3(BJ)": 10.23, "r²SCAN-D4": 10.11, "B2GP-PLYP-D3(BJ)": 10.2, "CCSD(T)": 10.37}, {"member": "e⁻ + SiMe2(iBu) → SiMe2⁺ + iBu + 2 e⁻ (X = iBu, isobutyl)", "ωB97M-V": 10.19, "PBE0-D3(BJ)": 10.26, "r²SCAN-D4": 10.14, "B2GP-PLYP-D3(BJ)": 10.23, "CCSD(T)": 10.4}, {"member": "e⁻ + SiMe2(tBu) → SiMe2⁺ + tBu + 2 e⁻ (X = tBu, tert-butyl)", "ωB97M-V": 9.89, "PBE0-D3(BJ)": 9.89, "r²SCAN-D4": 9.78, "B2GP-PLYP-D3(BJ)": 9.95, "CCSD(T)": 10.16}, {"member": "e⁻ + SiMe2(CF3) → SiMe2⁺ + CF3 + 2 e⁻ (X = CF3, trifluoromethyl)", "ωB97M-V": 10.38, "PBE0-D3(BJ)": 10.31, "r²SCAN-D4": 10.29, "B2GP-PLYP-D3(BJ)": 10.33, "CCSD(T)": 10.53}, {"member": "e⁻ + SiMe2(vinyl) → SiMe2⁺ + C2H3 + 2 e⁻ (X = vinyl, vinyl)", "ωB97M-V": 10.74, "PBE0-D3(BJ)": 10.82, "r²SCAN-D4": 10.73, "B2GP-PLYP-D3(BJ)": 10.8, "CCSD(T)": 10.93}, {"member": "e⁻ + SiMe2Ph → SiMe2⁺ + Ph + 2 e⁻ (X = Ph)", "ωB97M-V": 10.82, "PBE0-D3(BJ)": 10.88, "r²SCAN-D4": 10.77, "B2GP-PLYP-D3(BJ)": 10.91, "CCSD(T)": 11.04}, {"member": "e⁻ + SiMe2(SiH3) → SiMe2⁺ + SiH3 + 2 e⁻ (X = SiH3, silyl)", "ωB97M-V": 9.9, "PBE0-D3(BJ)": 10.02, "r²SCAN-D4": 9.94, "B2GP-PLYP-D3(BJ)": 9.95, "CCSD(T)": 10.08}, {"member": "e⁻ + SiMe2(SiMe3) → SiMe2⁺ + SiMe3 + 2 e⁻ (X = SiMe3, trimethylsilyl)", "ωB97M-V": 10.0, "PBE0-D3(BJ)": 10.09, "r²SCAN-D4": 9.99, "B2GP-PLYP-D3(BJ)": 10.05, "CCSD(T)": 10.2}, {"member": "e⁻ + SiMe2F → SiMe2⁺ + F + 2 e⁻ (X = F)", "ωB97M-V": 13.12, "PBE0-D3(BJ)": 13.11, "r²SCAN-D4": 13.26, "B2GP-PLYP-D3(BJ)": 13.19, "CCSD(T)": 13.33}, {"member": "e⁻ + SiMe2Cl → SiMe2⁺ + Cl + 2 e⁻ (X = Cl)", "ωB97M-V": 11.44, "PBE0-D3(BJ)": 11.54, "r²SCAN-D4": 11.59, "B2GP-PLYP-D3(BJ)": 11.45, "CCSD(T)": 11.57}, {"member": "e⁻ + SiMe2Br → SiMe2⁺ + Br + 2 e⁻ (X = Br)", "ωB97M-V": 10.67, "PBE0-D3(BJ)": 10.88, "r²SCAN-D4": 10.93, "B2GP-PLYP-D3(BJ)": 10.78, "CCSD(T)": 10.87}, {"member": "e⁻ + SiMe2I → SiMe2⁺ + I + 2 e⁻ (X = I)", "ωB97M-V": 9.9, "PBE0-D3(BJ)": 10.16, "r²SCAN-D4": 10.16, "B2GP-PLYP-D3(BJ)": 10.06, "CCSD(T)": 10.09}, {"member": "e⁻ + SiMe2(NCO) → SiMe2⁺ + NCO + 2 e⁻ (X = NCO, isocyanato)", "ωB97M-V": 11.69, "PBE0-D3(BJ)": 11.82, "r²SCAN-D4": 11.78, "B2GP-PLYP-D3(BJ)": 11.9, "CCSD(T)": 11.9}, {"member": "e⁻ + SiMe2(NH2) → SiMe2⁺ + NH2 + 2 e⁻ (X = NH2, amido)", "ωB97M-V": 11.07, "PBE0-D3(BJ)": 11.1, "r²SCAN-D4": 11.07, "B2GP-PLYP-D3(BJ)": 11.11, "CCSD(T)": 11.24}, {"member": "e⁻ + SiMe2(NHMe) → SiMe2⁺ + NHMe + 2 e⁻ (X = NHMe, methylamido)", "ωB97M-V": 10.77, "PBE0-D3(BJ)": 10.8, "r²SCAN-D4": 10.74, "B2GP-PLYP-D3(BJ)": 10.84, "CCSD(T)": 10.99}, {"member": "e⁻ + SiMe2(NHtBu) → SiMe2⁺ + NHtBu + 2 e⁻ (X = NHtBu, tert-butylamido)", "ωB97M-V": 10.8, "PBE0-D3(BJ)": 10.82, "r²SCAN-D4": 10.76, "B2GP-PLYP-D3(BJ)": 10.87, "CCSD(T)": 11.02}, {"member": "e⁻ + SiMe2(NMe2) → SiMe2⁺ + NMe2 + 2 e⁻ (X = NMe2, dimethylamido)", "ωB97M-V": 10.51, "PBE0-D3(BJ)": 10.53, "r²SCAN-D4": 10.46, "B2GP-PLYP-D3(BJ)": 10.6, "CCSD(T)": 10.76}, {"member": "e⁻ + SiMe2(NEtMe) → SiMe2⁺ + NEtMe + 2 e⁻ (X = NEtMe, ethylmethylamido)", "ωB97M-V": 10.48, "PBE0-D3(BJ)": 10.5, "r²SCAN-D4": 10.43, "B2GP-PLYP-D3(BJ)": 10.57, "CCSD(T)": 10.74}, {"member": "e⁻ + SiMe2(NEt2) → SiMe2⁺ + NEt2 + 2 e⁻ (X = NEt2, diethylamido)", "ωB97M-V": 10.48, "PBE0-D3(BJ)": 10.49, "r²SCAN-D4": 10.41, "B2GP-PLYP-D3(BJ)": 10.58, "CCSD(T)": 10.74}, {"member": "e⁻ + SiMe2(NiPr2) → SiMe2⁺ + NiPr2 + 2 e⁻ (X = NiPr2, diisopropylamido)", "ωB97M-V": 10.41, "PBE0-D3(BJ)": 10.41, "r²SCAN-D4": 10.31, "B2GP-PLYP-D3(BJ)": 10.49}, {"member": "e⁻ + SiMe2(NC4H8) → SiMe2⁺ + NC4H8 + 2 e⁻ (X = NC4H8, pyrrolidino)", "ωB97M-V": 10.49, "PBE0-D3(BJ)": 10.5, "r²SCAN-D4": 10.42, "B2GP-PLYP-D3(BJ)": 10.59, "CCSD(T)": 10.74}, {"member": "e⁻ + SiMe2(NHSiMe3) → SiMe2⁺ + NHSiMe3 + 2 e⁻ (X = NHSiMe3, trimethylsilylamido)", "ωB97M-V": 11.34, "PBE0-D3(BJ)": 11.37, "r²SCAN-D4": 11.31, "B2GP-PLYP-D3(BJ)": 11.45, "CCSD(T)": 11.57}, {"member": "e⁻ + SiMe2(OH) → SiMe2⁺ + OH + 2 e⁻ (X = OH, hydroxo)", "ωB97M-V": 11.92, "PBE0-D3(BJ)": 11.92, "r²SCAN-D4": 11.99, "B2GP-PLYP-D3(BJ)": 11.99, "CCSD(T)": 12.13}, {"member": "e⁻ + SiMe2(OMe) → SiMe2⁺ + OCH3 + 2 e⁻ (X = OMe, methoxo)", "ωB97M-V": 11.33, "PBE0-D3(BJ)": 11.31, "r²SCAN-D4": 11.33, "B2GP-PLYP-D3(BJ)": 11.46, "CCSD(T)": 11.62}, {"member": "e⁻ + SiMe2(OEt) → SiMe2⁺ + OEt + 2 e⁻ (X = OEt, ethoxo)", "note": "OEt keeps 1 imaginary mode, of up to 64i cm⁻¹, which pushing the atoms that way didn't remove.", "ωB97M-V": 11.31, "PBE0-D3(BJ)": 11.29, "r²SCAN-D4": 11.31, "B2GP-PLYP-D3(BJ)": 11.46, "CCSD(T)": 11.62}, {"member": "e⁻ + SiMe2(OiPr) → SiMe2⁺ + OiPr + 2 e⁻ (X = OiPr, isopropoxo)", "ωB97M-V": 11.42, "PBE0-D3(BJ)": 11.4, "r²SCAN-D4": 11.41, "B2GP-PLYP-D3(BJ)": 11.56, "CCSD(T)": 11.71}, {"member": "e⁻ + SiMe2(OtBu) → SiMe2⁺ + OtBu + 2 e⁻ (X = OtBu, tert-butoxo)", "ωB97M-V": 11.41, "PBE0-D3(BJ)": 11.39, "r²SCAN-D4": 11.4, "B2GP-PLYP-D3(BJ)": 11.55, "CCSD(T)": 11.69}, {"member": "e⁻ + SiMe2(OSiH3) → SiMe2⁺ + SiH3O + 2 e⁻ (X = OSiH3, siloxo)", "ωB97M-V": 12.13, "PBE0-D3(BJ)": 12.13, "r²SCAN-D4": 12.15, "B2GP-PLYP-D3(BJ)": 12.31, "CCSD(T)": 12.43}, {"member": "e⁻ + SiMe2(OSiMe3) → SiMe2⁺ + OSiMe3 + 2 e⁻ (X = OSiMe3, trimethylsiloxo)", "ωB97M-V": 12.15, "PBE0-D3(BJ)": 12.15, "r²SCAN-D4": 12.15, "B2GP-PLYP-D3(BJ)": 12.33, "CCSD(T)": 12.46}, {"member": "e⁻ + SiMe2(SH) → SiMe2⁺ + SH + 2 e⁻ (X = SH, sulfanyl)", "ωB97M-V": 10.49, "PBE0-D3(BJ)": 10.62, "r²SCAN-D4": 10.61, "B2GP-PLYP-D3(BJ)": 10.53, "CCSD(T)": 10.65}, {"member": "e⁻ + SiMe2(SMe) → SiMe2⁺ + SMe + 2 e⁻ (X = SMe, methanethiolato)", "ωB97M-V": 10.3, "PBE0-D3(BJ)": 10.43, "r²SCAN-D4": 10.41, "B2GP-PLYP-D3(BJ)": 10.37, "CCSD(T)": 10.51}], "agreement": {"margin": 0.05, "all methods": {"on_each_member's_sign": {"agree": 37, "disagree": 0}, "on_each_pair's_order": {"agree": 594, "disagree": 23, "too_close_to_tell": 49}}, "PBE0-D3(BJ) against ωB97M-V": {"on_each_member's_sign": {"agree": 37, "disagree": 0}, "on_each_pair's_order": {"agree": 610, "disagree": 7, "too_close_to_tell": 49}, "mean_difference": 0.05, "mean_absolute_difference_as_percent_of_the_mean_size": 0.5, "mean_absolute_difference_in_changes_between_members_as_percent_of_their_mean_size": 8.6}, "r²SCAN-D4 against ωB97M-V": {"on_each_member's_sign": {"agree": 37, "disagree": 0}, "on_each_pair's_order": {"agree": 606, "disagree": 14, "too_close_to_tell": 46}, "mean_difference": 0.00919, "mean_absolute_difference_as_percent_of_the_mean_size": 0.6, "mean_absolute_difference_in_changes_between_members_as_percent_of_their_mean_size": 11.5}, "B2GP-PLYP-D3(BJ) against ωB97M-V": {"on_each_member's_sign": {"agree": 37, "disagree": 0}, "on_each_pair's_order": {"agree": 623, "disagree": 0, "too_close_to_tell": 43}, "mean_difference": 0.0811, "mean_absolute_difference_as_percent_of_the_mean_size": 0.8, "mean_absolute_difference_in_changes_between_members_as_percent_of_their_mean_size": 7.5}, "CCSD(T) against ωB97M-V": {"on_each_member's_sign": {"agree": 36, "disagree": 0}, "on_each_pair's_order": {"agree": 590, "disagree": 0, "too_close_to_tell": 40}, "mean_difference": 0.225, "mean_absolute_difference_as_percent_of_the_mean_size": 2.1, "mean_absolute_difference_in_changes_between_members_as_percent_of_their_mean_size": 6.0}}}, {"quantity": "the threshold at 0 K of dissociative attachment, with the electron on what remains, in eV", "methods_and_checks": ["A threshold is the least energy that an electron has to bring for the parts at rest, with no barrier or resonance calculated, and a negative one means that the step gives out energy. Single points in PySCF, in a triple-zeta basis with diffuse functions (quadruple zeta for CCSD(T)), on ωB97X-D3(BJ) structures, with a shared spin–orbit shift and, unless the value is vertical, zero-point energy. A member may never have been made. Each ion has the lowest form that any start reached. Other isomers weren't searched for, and may lie lower. Thresholds of attachment aren't checked against measurements."], "members": [{"member": "e⁻ + SiCpMe2 → SiMe2⁻ + Cp (X = Cp)", "ωB97M-V": 1.53, "PBE0-D3(BJ)": 1.61, "r²SCAN-D4": 1.51, "B2GP-PLYP-D3(BJ)": 1.69, "CCSD(T)": 1.58}, {"member": "e⁻ + SiHMe2 → SiMe2⁻ + H (X = H)", "ωB97M-V": 2.35, "PBE0-D3(BJ)": 2.34, "r²SCAN-D4": 2.38, "B2GP-PLYP-D3(BJ)": 2.4, "CCSD(T)": 2.34}, {"member": "e⁻ + SiMe3 → SiMe2⁻ + CH3 (X = Me)", "ωB97M-V": 2.25, "PBE0-D3(BJ)": 2.28, "r²SCAN-D4": 2.14, "B2GP-PLYP-D3(BJ)": 2.27, "CCSD(T)": 2.2}, {"member": "e⁻ + SiMe2Et → SiMe2⁻ + C2H5 (X = Et)", "ωB97M-V": 2.06, "PBE0-D3(BJ)": 2.08, "r²SCAN-D4": 1.93, "B2GP-PLYP-D3(BJ)": 2.11, "CCSD(T)": 2.04}, {"member": "e⁻ + SiMe2(nPr) → SiMe2⁻ + nPr (X = nPr, propyl)", "ωB97M-V": 2.07, "PBE0-D3(BJ)": 2.09, "r²SCAN-D4": 1.95, "B2GP-PLYP-D3(BJ)": 2.12, "CCSD(T)": 2.06}, {"member": "e⁻ + SiMe2(iPr) → SiMe2⁻ + iPr (X = iPr, isopropyl)", "ωB97M-V": 1.9, "PBE0-D3(BJ)": 1.89, "r²SCAN-D4": 1.75, "B2GP-PLYP-D3(BJ)": 1.96, "CCSD(T)": 1.92}, {"member": "e⁻ + SiMe2(nBu) → SiMe2⁻ + nBu (X = nBu, butyl)", "ωB97M-V": 2.1, "PBE0-D3(BJ)": 2.11, "r²SCAN-D4": 1.97, "B2GP-PLYP-D3(BJ)": 2.15, "CCSD(T)": 2.08}, {"member": "e⁻ + SiMe2(iBu) → SiMe2⁻ + iBu (X = iBu, isobutyl)", "ωB97M-V": 2.13, "PBE0-D3(BJ)": 2.14, "r²SCAN-D4": 2.0, "B2GP-PLYP-D3(BJ)": 2.18, "CCSD(T)": 2.11}, {"member": "e⁻ + SiMe2(tBu) → SiMe2⁻ + tBu (X = tBu, tert-butyl)", "ωB97M-V": 1.83, "PBE0-D3(BJ)": 1.78, "r²SCAN-D4": 1.64, "B2GP-PLYP-D3(BJ)": 1.9, "CCSD(T)": 1.87}, {"member": "e⁻ + SiMe2(CF3) → SiMe2⁻ + CF3 (X = CF3, trifluoromethyl)", "ωB97M-V": 2.32, "PBE0-D3(BJ)": 2.19, "r²SCAN-D4": 2.16, "B2GP-PLYP-D3(BJ)": 2.28, "CCSD(T)": 2.24}, {"member": "e⁻ + SiMe2(vinyl) → SiMe2⁻ + C2H3 (X = vinyl, vinyl)", "ωB97M-V": 2.67, "PBE0-D3(BJ)": 2.71, "r²SCAN-D4": 2.59, "B2GP-PLYP-D3(BJ)": 2.75, "CCSD(T)": 2.63}, {"member": "e⁻ + SiMe2Ph → SiMe2⁻ + Ph (X = Ph)", "ωB97M-V": 2.76, "PBE0-D3(BJ)": 2.77, "r²SCAN-D4": 2.63, "B2GP-PLYP-D3(BJ)": 2.87, "CCSD(T)": 2.75}, {"member": "e⁻ + SiMe2(SiH3) → SiMe2⁻ + SiH3 (X = SiH3, silyl)", "ωB97M-V": 1.83, "PBE0-D3(BJ)": 1.91, "r²SCAN-D4": 1.8, "B2GP-PLYP-D3(BJ)": 1.9, "CCSD(T)": 1.79}, {"member": "e⁻ + SiMe2(SiMe3) → SiMe2⁻ + SiMe3 (X = SiMe3, trimethylsilyl)", "ωB97M-V": 1.94, "PBE0-D3(BJ)": 1.97, "r²SCAN-D4": 1.85, "B2GP-PLYP-D3(BJ)": 2.0, "CCSD(T)": 1.9}, {"member": "e⁻ + SiMe2F → SiMe2⁻ + F (X = F)", "ωB97M-V": 5.06, "PBE0-D3(BJ)": 4.99, "r²SCAN-D4": 5.12, "B2GP-PLYP-D3(BJ)": 5.14, "CCSD(T)": 5.04}, {"member": "e⁻ + SiMe2Cl → SiMe2⁻ + Cl (X = Cl)", "ωB97M-V": 3.37, "PBE0-D3(BJ)": 3.42, "r²SCAN-D4": 3.45, "B2GP-PLYP-D3(BJ)": 3.4, "CCSD(T)": 3.27}, {"member": "e⁻ + SiMe2Br → SiMe2⁻ + Br (X = Br)", "ωB97M-V": 2.6, "PBE0-D3(BJ)": 2.76, "r²SCAN-D4": 2.79, "B2GP-PLYP-D3(BJ)": 2.73, "CCSD(T)": 2.57}, {"member": "e⁻ + SiMe2I → SiMe2⁻ + I (X = I)", "ωB97M-V": 1.84, "PBE0-D3(BJ)": 2.05, "r²SCAN-D4": 2.02, "B2GP-PLYP-D3(BJ)": 2.01, "CCSD(T)": 1.8}, {"member": "e⁻ + SiMe2(NCO) → SiMe2⁻ + NCO (X = NCO, isocyanato)", "ωB97M-V": 3.62, "PBE0-D3(BJ)": 3.7, "r²SCAN-D4": 3.64, "B2GP-PLYP-D3(BJ)": 3.85, "CCSD(T)": 3.6}, {"member": "e⁻ + SiMe2(NH2) → SiMe2⁻ + NH2 (X = NH2, amido)", "ωB97M-V": 3.0, "PBE0-D3(BJ)": 2.99, "r²SCAN-D4": 2.93, "B2GP-PLYP-D3(BJ)": 3.06, "CCSD(T)": 2.95}, {"member": "e⁻ + SiMe2(NHMe) → SiMe2⁻ + NHMe (X = NHMe, methylamido)", "ωB97M-V": 2.71, "PBE0-D3(BJ)": 2.68, "r²SCAN-D4": 2.6, "B2GP-PLYP-D3(BJ)": 2.79, "CCSD(T)": 2.7}, {"member": "e⁻ + SiMe2(NHtBu) → SiMe2⁻ + NHtBu (X = NHtBu, tert-butylamido)", "ωB97M-V": 2.73, "PBE0-D3(BJ)": 2.71, "r²SCAN-D4": 2.62, "B2GP-PLYP-D3(BJ)": 2.82, "CCSD(T)": 2.72}, {"member": "e⁻ + SiMe2(NMe2) → SiMe2⁻ + NMe2 (X = NMe2, dimethylamido)", "ωB97M-V": 2.45, "PBE0-D3(BJ)": 2.42, "r²SCAN-D4": 2.32, "B2GP-PLYP-D3(BJ)": 2.55, "CCSD(T)": 2.47}, {"member": "e⁻ + SiMe2(NEtMe) → SiMe2⁻ + NEtMe (X = NEtMe, ethylmethylamido)", "ωB97M-V": 2.42, "PBE0-D3(BJ)": 2.39, "r²SCAN-D4": 2.29, "B2GP-PLYP-D3(BJ)": 2.53, "CCSD(T)": 2.45}, {"member": "e⁻ + SiMe2(NEt2) → SiMe2⁻ + NEt2 (X = NEt2, diethylamido)", "ωB97M-V": 2.41, "PBE0-D3(BJ)": 2.38, "r²SCAN-D4": 2.27, "B2GP-PLYP-D3(BJ)": 2.53, "CCSD(T)": 2.45}, {"member": "e⁻ + SiMe2(NiPr2) → SiMe2⁻ + NiPr2 (X = NiPr2, diisopropylamido)", "ωB97M-V": 2.34, "PBE0-D3(BJ)": 2.3, "r²SCAN-D4": 2.18, "B2GP-PLYP-D3(BJ)": 2.44}, {"member": "e⁻ + SiMe2(NC4H8) → SiMe2⁻ + NC4H8 (X = NC4H8, pyrrolidino)", "ωB97M-V": 2.42, "PBE0-D3(BJ)": 2.38, "r²SCAN-D4": 2.28, "B2GP-PLYP-D3(BJ)": 2.54, "CCSD(T)": 2.45}, {"member": "e⁻ + SiMe2(NHSiMe3) → SiMe2⁻ + NHSiMe3 (X = NHSiMe3, trimethylsilylamido)", "ωB97M-V": 3.27, "PBE0-D3(BJ)": 3.26, "r²SCAN-D4": 3.17, "B2GP-PLYP-D3(BJ)": 3.4, "CCSD(T)": 3.28}, {"member": "e⁻ + SiMe2(OH) → SiMe2⁻ + OH (X = OH, hydroxo)", "ωB97M-V": 3.85, "PBE0-D3(BJ)": 3.81, "r²SCAN-D4": 3.85, "B2GP-PLYP-D3(BJ)": 3.94, "CCSD(T)": 3.84}, {"member": "e⁻ + SiMe2(OMe) → SiMe2⁻ + OCH3 (X = OMe, methoxo)", "ωB97M-V": 3.27, "PBE0-D3(BJ)": 3.19, "r²SCAN-D4": 3.19, "B2GP-PLYP-D3(BJ)": 3.41, "CCSD(T)": 3.33}, {"member": "e⁻ + SiMe2(OEt) → SiMe2⁻ + OEt (X = OEt, ethoxo)", "note": "OEt keeps 1 imaginary mode, of up to 64i cm⁻¹, which pushing the atoms that way didn't remove.", "ωB97M-V": 3.25, "PBE0-D3(BJ)": 3.17, "r²SCAN-D4": 3.17, "B2GP-PLYP-D3(BJ)": 3.41, "CCSD(T)": 3.33}, {"member": "e⁻ + SiMe2(OiPr) → SiMe2⁻ + OiPr (X = OiPr, isopropoxo)", "ωB97M-V": 3.35, "PBE0-D3(BJ)": 3.28, "r²SCAN-D4": 3.27, "B2GP-PLYP-D3(BJ)": 3.51, "CCSD(T)": 3.42}, {"member": "e⁻ + SiMe2(OtBu) → SiMe2⁻ + OtBu (X = OtBu, tert-butoxo)", "ωB97M-V": 3.34, "PBE0-D3(BJ)": 3.27, "r²SCAN-D4": 3.26, "B2GP-PLYP-D3(BJ)": 3.5, "CCSD(T)": 3.4}, {"member": "e⁻ + SiMe2(OSiH3) → SiMe2⁻ + SiH3O (X = OSiH3, siloxo)", "ωB97M-V": 4.07, "PBE0-D3(BJ)": 4.01, "r²SCAN-D4": 4.01, "B2GP-PLYP-D3(BJ)": 4.26, "CCSD(T)": 4.14}, {"member": "e⁻ + SiMe2(OSiMe3) → SiMe2⁻ + OSiMe3 (X = OSiMe3, trimethylsiloxo)", "ωB97M-V": 4.09, "PBE0-D3(BJ)": 4.03, "r²SCAN-D4": 4.01, "B2GP-PLYP-D3(BJ)": 4.28, "CCSD(T)": 4.16}, {"member": "e⁻ + SiMe2(SH) → SiMe2⁻ + SH (X = SH, sulfanyl)", "ωB97M-V": 2.42, "PBE0-D3(BJ)": 2.51, "r²SCAN-D4": 2.48, "B2GP-PLYP-D3(BJ)": 2.48, "CCSD(T)": 2.36}, {"member": "e⁻ + SiMe2(SMe) → SiMe2⁻ + SMe (X = SMe, methanethiolato)", "ωB97M-V": 2.24, "PBE0-D3(BJ)": 2.32, "r²SCAN-D4": 2.27, "B2GP-PLYP-D3(BJ)": 2.32, "CCSD(T)": 2.22}], "agreement": {"margin": 0.05, "all methods": {"on_each_member's_sign": {"agree": 37, "disagree": 0}, "on_each_pair's_order": {"agree": 595, "disagree": 25, "too_close_to_tell": 46}}, "PBE0-D3(BJ) against ωB97M-V": {"on_each_member's_sign": {"agree": 37, "disagree": 0}, "on_each_pair's_order": {"agree": 611, "disagree": 5, "too_close_to_tell": 50}, "mean_difference": 0.000811, "mean_absolute_difference_as_percent_of_the_mean_size": 2.0, "mean_absolute_difference_in_changes_between_members_as_percent_of_their_mean_size": 9.0}, "r²SCAN-D4 against ωB97M-V": {"on_each_member's_sign": {"agree": 37, "disagree": 0}, "on_each_pair's_order": {"agree": 606, "disagree": 14, "too_close_to_tell": 46}, "mean_difference": -0.0641, "mean_absolute_difference_as_percent_of_the_mean_size": 3.7, "mean_absolute_difference_in_changes_between_members_as_percent_of_their_mean_size": 11.5}, "B2GP-PLYP-D3(BJ) against ωB97M-V": {"on_each_member's_sign": {"agree": 37, "disagree": 0}, "on_each_pair's_order": {"agree": 624, "disagree": 0, "too_close_to_tell": 42}, "mean_difference": 0.0978, "mean_absolute_difference_as_percent_of_the_mean_size": 3.7, "mean_absolute_difference_in_changes_between_members_as_percent_of_their_mean_size": 7.3}, "CCSD(T) against ωB97M-V": {"on_each_member's_sign": {"agree": 36, "disagree": 0}, "on_each_pair's_order": {"agree": 590, "disagree": 2, "too_close_to_tell": 38}, "mean_difference": -0.00167, "mean_absolute_difference_as_percent_of_the_mean_size": 1.4, "mean_absolute_difference_in_changes_between_members_as_percent_of_their_mean_size": 6.0}}}]}